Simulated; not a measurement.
{"formula": "LiCoGaF6", "space_group": "P4_2nm", "property": "magnetic ground state among collinear orders", "method": {"name": "r²SCAN+U (U = 2.3 eV on Co)", "program": "dft", "known_error": "On oxides and halides with a U in our tests, it told rightly whether a magnet has a net moment or is an antiferromagnet in 158 of 184, missed measured ordered moments by 0.3 μB on average, and gave an order to 10 of 11 that really have none. Its competing phases and elements may have used any of our builds. Put on one zero, their energies agreed within 0.13 meV per atom in nine of ten, but about one magnetic run in fifty ended in another state."}, "notes": ["The moments are spins alone, and a site's is that within a sphere whose radius is about 0.4 of its atom's shortest bond.", "In our tests on five chlorides and bromides, the gap in r²SCAN with a U was up to 1.5 eV too narrow. We have tested no fluoride, whose gap may be several eV too narrow."], "caution": "Some of these results are doubtful; see the notes after them.", "values": {"magnetic_order": "antiferromagnetic", "kind_of_order_is_decided_in_this_method": false, "net_moment_μB_per_formula_unit": 0.0, "site_moments_μB": {"Co": [2.65, -2.65]}, "list_of_orders": [{"order": "the ground state's order (spins opposed in half of the Co–Co pairs at 4.62 Å and half at 5.59 Å)", "energy_meV_per_magnetic_atom": -0.4}, {"order": "parallel spins", "energy_meV_per_magnetic_atom": 0}, {"order": "spins opposed in all of the Co–Co pairs at 4.62 Å and half at 5.59 Å", "energy_meV_per_magnetic_atom": 0.0}, {"order": "spins opposed in none of the Co–Co pairs at 4.62 Å and half at 5.59 Å", "energy_meV_per_magnetic_atom": 0.1}]}, "structure": {"cell": {"a": 4.622, "c": 9.08}, "sites": [["Li", "2a", 0, 0, 0], ["Co", "2a", 0, 0, 0.3296], ["Ga", "2a", 0, 0, 0.6647], ["F", "4c", 0.1932, 0.1932, 0.5087], ["F", "4c", 0.1912, 0.1912, 0.8224], ["F", "4c", 0.2096, 0.2096, 0.1626]], "relaxed_in": "r²SCAN+U (U = 2.3 eV on Co)", "starting_structure": "a calculated one from the Alexandria database"}, "ground_state": {"method": "r²SCAN+U", "program": "dft", "energy_above_hull_meV_per_atom": 0}, "notes_on_the_results": {"notes": ["By their coarse meshes of k-points, the list's energies can be several meV off.", "The lowest orders that were compared lie within 1 meV per magnetic atom of each other, so in this method the crystal would order only below about 10 K, if at all, unless other pairs of spins couple more strongly.", "The magnetic order is undecided, since the lowest states are too close to rank with confidence. One of them has a net moment of 3.0 μB per formula unit, and the values are for another. Spins are opposed in half of the Co–Co pairs at 4.62 Å and in half at 5.59 Å. The spins form (100) layers 2.3 Å apart, two up and two down.", "This is the lowest state found from eight collinear starts. The list's distances and energies, per Co, are from rougher runs with fewer k-points, on the structure relaxed from parallel spins. With the full k-points, and relaxed only where that promised a gain, this state lies 0.4 meV per Co below parallel spins. Relaxing this order promised next to no gain, so its structure is the one to which the parallel start relaxed. The list leaves out further states, from +0.3 up.", "The electrons with a U may settle in several states, and this is the lowest that a search found in this cell."]}}